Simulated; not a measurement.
{"formula": "K3Fe(CN)6", "space_group": "P2_1/c", "property": "magnetic ground state among collinear orders", "method": {"name": "r²SCAN", "program": "dft", "known_error": "On insulators without a U in our tests, it told rightly whether a magnet has a net moment or is an antiferromagnet in 124 of 135, missed measured ordered moments by 0.4 μB on average, and gave an order to 9 of 22 that really have none. Its competing phases and elements may have used any of our builds. Put on one zero, their energies agreed within 0.13 meV per atom in nine of ten, but about one magnetic run in fifty ended in another state."}, "notes": ["The moments are spins alone, and a site's is that within a sphere whose radius is about 0.4 of its atom's shortest bond."], "caution": "Some of these results are doubtful; see the notes after them.", "structure": {"cell": {"a": 8.266, "b": 13.526, "c": 13.213, "beta": 128.1}, "sites": [["K", "4e", 0.1098, 0.2421, 0.4829], ["K", "4e", 0.1351, 0.0007, 0.7608], ["K", "4e", 0.336, 0.5007, 0.7121], ["Fe", "4e", 0.3922, 0.7459, 0.016], ["C", "4e", 0.1761, 0.6621, 0.4619], ["C", "4e", 0.2236, 0.6863, 0.8489], ["C", "4e", 0.287, 0.6533, 0.0721], ["C", "4e", 0.3892, 0.1541, 0.4241], ["C", "4e", 0.4413, 0.1924, 0.8186], ["C", "4e", 0.4983, 0.1585, 0.0342], ["N", "4e", 0.0475, 0.6062, 0.4344], ["N", "4e", 0.1234, 0.6494, 0.7477], ["N", "4e", 0.2237, 0.6005, 0.1099], ["N", "4e", 0.2534, 0.0998, 0.3863], ["N", "4e", 0.3456, 0.1502, 0.721], ["N", "4e", 0.4277, 0.1003, 0.062]], "relaxed_in": "r²SCAN", "starting_structure": "a measured one from the Crystallography Open Database"}, "values": {"magnetic_order": "antiferromagnetic", "kind_of_order_is_decided_in_this_method": false, "net_moment_μB_per_formula_unit": 0.0, "site_moments_μB": {"Fe": [0.88, -0.88]}, "list_of_orders": [{"order": "spins opposed in half of the Fe–Fe pairs at 6.64 Å and all at 7.09 Å", "energy_meV_per_magnetic_atom": -0.7}, {"order": "spins opposed in all of the Fe–Fe pairs at 6.64 Å and none at 7.09 Å", "energy_meV_per_magnetic_atom": -0.3}, {"order": "spins opposed in all of the Fe–Fe pairs at 6.64 Å and half at 7.09 Å", "energy_meV_per_magnetic_atom": -0.3}, {"order": "the ground state's order (spins opposed in all of the Fe–Fe pairs at 6.64 Å and all at 7.09 Å)", "energy_meV_per_magnetic_atom": -0.2}, {"order": "parallel spins", "energy_meV_per_magnetic_atom": 0}]}, "ground_state": {"method": "r²SCAN", "program": "dft", "energy_above_hull_meV_per_atom": 118}, "notes_on_the_results": {"notes": ["By their coarse meshes of k-points, the list's energies can be several meV off.", "The lowest orders that were compared lie within 1 meV per magnetic atom of each other, so in this method the crystal would order only below about 10 K, if at all, unless other pairs of spins couple more strongly.", "The crystal's relaxation began in space group Pbcn with 64 atoms in the primitive cell, and didn't keep that symmetry.", "The magnetic order is undecided, since the lowest states are too close to rank with confidence. One of them has a net moment of 1.0 μB per formula unit, and the values are for another. Spins are opposed in all of the Fe–Fe pairs at 6.61 Å and in all at 6.68 Å. The spins form alternating (011) layers, 4.2 Å apart. With its spins parallel, the net moment is 1.00 μB per formula unit, which counts the spin outside the spheres too.", "This is the lowest state found from ten collinear starts. The list's distances and energies, per Fe, are from rougher runs with fewer k-points, on the structure to which parallel spins first relaxed. With the two compared states relaxed and with the full k-points, this state lies 0.2 meV per Fe below parallel spins. The order that is lowest in the list ends 0.1 meV per Fe above this one. The gap depends on the order: in r²SCAN and on the same k-points, another state, with a net moment of 1.0 μB per formula unit, has a gap that is 0.08 eV narrower. The list leaves out further states, from −0.1 up.", "Parallel spins gain 13.1 meV per Fe by a distortion that changes the crystal's symmetry, to which an opposed order led, and the comparison allows for that.", "Without a U, the gap in r²SCAN of a compound with moments on an open d shell can be several times too narrow."]}}